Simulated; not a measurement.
{"formula": "CaMoF6", "space_group": "R-3", "property": "surface energy and band edges", "of": {"face": "(0 0 0 1)", "terminations": ["3 F, with Mo at 1.18 Å beneath it as cut", "Ca, with 3 F at 1.33 Å beneath it as cut"]}, "method": {"name": "r²SCAN+U (U = 2.7 eV on Mo) on a slab, with HSE06 for the band edges that are marked so", "program": "dft", "known_error": "Magnets with a gap are untested, and on ten faces of other crystals ionisation energies were on average 0.8 eV too low in r²SCAN and 0.4 eV off in HSE06, and up to 1.7 and 1.1 too low. No slab in those tests had a U."}, "notes": ["Those differ slightly, which adds to the error of any difference between the runs, and can by itself fail a check.", "The slab was started in the crystal's magnetic order, and no other was tried at the face.", "The band edges are the crystal's own, and leave out the face's states in the gap, which either side may hold.", "The moments are sizes, for each element's outermost atoms, however deep those lie. Each is within a sphere whose radius is about 0.4 of its atom's shortest bond, so a change in that bond at the face changes the value by that alone.", "The cut breaks 11.5 Ca–F (2.25 Å) bonds per nm², for the two new faces together.", "The slab's two sides differ, so its energy and stress are their means, and any pair of numbers is in the order of the terminations.", "The slab is bare and stoichiometric. A learned potential (PET-OMat) chose its cut and starting positions, from which r²SCAN+U relaxed it, with its middle held. A reconstruction may have been missed.", "The remaining notes are on the crystal's structure and ground state.", "The gap in r²SCAN+U may be too narrow, but a U on Mo or W can also open a gap in a crystal that is really a metal.", "r²SCAN+U can choose the wrong magnetic order, or give one to a crystal that really has none."], "caution": "Some of these results are doubtful; see the notes after them.", "values": {"mean_surface_energy_J_per_m2": 0.55, "ionisation_energy_eV": [7.87, 7.59], "electron_affinity_eV": [5.97, 5.68], "ionisation_energy_hse06_eV": [7.95, 7.64], "electron_affinity_hse06_eV": [5.68, 5.37], "filled_surface_states_above_valence_top_eV": 0.44, "mean_tensile_surface_stress_averaged_over_directions_N_per_m": -0.9, "outer_atoms_move_out_from_slab_middle_A": [{"F": {"least": -0.31, "greatest": -0.11}}, {"Ca": -2.21}], "moment_within_spheres_of_topmost_atoms_μB": [{"Mo": 0.5}, {"Mo": 1.65}], "their_moment_within_spheres_in_the_crystal_μB": [{"Mo": 1.13}, {"Mo": 1.13}]}, "structure": {"cell": {"a": 5.478, "c": 15.049}, "sites": [["Ca", "3a", 0, 0, 0], ["Mo", "3b", 0, 0, 0.5], ["F", "18f", 0.0274, 0.4022, 0.2448]], "relaxed_in": "r²SCAN+U (U = 2.7 eV on Mo)", "starting_structure": "a calculated one from the Materials Project", "slab": {"atoms": 32, "thickness_A": 20.1, "surface_cell": {"a": 5.48, "b": 5.48, "gamma": 120.0}}}, "ground_state": {"method": "r²SCAN+U", "program": "dft", "energy_above_hull_meV_per_atom": 0, "magnetic_order": "ferromagnetic", "kind_of_order_is_decided_in_this_method": false}, "notes_on_the_results": {"notes": ["Relaxing moves Ca atoms by up to 2.2 Å, so the values are of a face that has rearranged, and may no longer end as it was cut.", "In HSE06 the crystal and the slab may have their open shells in different states, so its band edges are less sure.", "In the slab's middle, the orbitals that have a U started from the crystal's own filling. Near its faces they went on from a thinner slab's, which had started from that too. The free atoms were slightly shaken. Some or all of the outer Mo ions ended in another filling than the crystal's. The outer ions' other fillings weren't searched, and one may lie lower.", "Another cut of this face gives 0.45 J/m².", "The remaining notes are on the crystal's structure and ground state.", "The magnetic order is undecided, since the lowest states are too close to rank with confidence.", "The gap depends on the order: in r²SCAN+U and on the same k-points, another state, with opposed spins and no net moment, has a gap that is 0.09 eV wider."]}, "run_times": {"this_property": ["The learned potential PET-OMat, first guess at the structure, which DFT may not use (8 atoms): 15 s on 4 vCPUs (Intel Xeon).", "The learned potential PET-OMat, screening and relaxations of candidate slabs, 3 runs (at most 96 atoms): from 2.3 min (1 face) to 11 min (14 faces) on 16 vCPUs, summing to 16 min.", "r²SCAN+U relaxation in a fixed cell, 13 runs (spin-polarised): from 16 s (8 atoms, 96 k-points, 5 steps) to 2.2 min (48 atoms, 6 k-points, cell with vacuum, 11 steps) on 16 vCPUs, summing to 13 min.", "r²SCAN+U single point, 4 runs (8 atoms, spin-polarised): from 14 s (80 k-points) to 31 s (240 k-points) on 4 vCPUs (AMD EPYC), summing to 75 s.", "r²SCAN+U single point, 15 runs (spin-polarised): from 11 s (16 atoms, 72 k-points) to 81 s (48 atoms, 12 k-points, cell with vacuum) on 16 vCPUs, summing to 9.7 min.", "r²SCAN+U single point with band energies, 3 runs (spin-polarised, cell with vacuum): from 84 s (32 atoms, 16 k-points, bands at 38 k-points) to 2.4 min (64 atoms, 12 k-points, bands at 22 k-points) on 16 vCPUs (AMD EPYC), summing to 5.2 min.", "r²SCAN+U single point with band energies (8 atoms, 4×4×4 k-mesh, bands at 1 k-point, spin-polarised): 8 s on 4 vCPUs (AMD EPYC).", "HSE06 single point with band energies (8 atoms, 4×4×4 k-mesh, bands at 1 k-point, spin-polarised): 21 s on 16 vCPUs (AMD EPYC).", "PBEsol+U single point, 2 runs (8 atoms, 25 k-points, spin-polarised): 4 to 6 s each on 4 vCPUs (AMD EPYC).", "PBEsol+U search for the lowest filling of the orbitals (8 atoms, 25 k-points, spin-polarised, light settings): 12 s on 4 vCPUs (AMD EPYC).", "HSE06 single point with band energies (8 atoms, 4×4×4 k-mesh, bands at 1 k-point, spin-polarised): 41 s on 16 vCPUs (AMD EPYC).", "HSE06 single point, 3 runs (spin-polarised, cell with vacuum): from 10 min (24 atoms, 9 k-points) to 53 min (48 atoms, 6 k-points) on 16 vCPUs, summing to 76 min.", "r²SCAN+U single point, 4 runs (spin-polarised, cell with vacuum): from 4.4 min (32 atoms, 16 k-points) to 49 min (40 atoms, 100 k-points) on 16 vCPUs, summing to 89 min.", "Together these used 56 vCPU-hours.", "These runs were for 5 cuts of its faces together."]}}